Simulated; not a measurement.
{"formula": "La4Ir8P7", "space_group": "P2_1/m", "property": "Mössbauer parameters", "of": {"nucleus": "193Ir"}, "method": {"name": "r²SCAN", "program": "dft", "known_error": "These runs use's own PAW data, which differ from the ground state's."}, "notes": ["Spin–orbit coupling is left out, which can move the gradients at and beside Ir. In our tests it moved some heavy elements' by next to nothing, and Bi's in Bi₂Se₃ by over half."], "structure": {"cell": {"a": 12.843, "b": 4.012, "c": 13.298, "beta": 99.08}, "sites": [["La", "2e", 0.0162, 0.25, 0.2084], ["La", "2e", 0.6048, 0.25, 0.7083], ["La", "2e", 0.7109, 0.25, 0.0624], ["La", "2e", 0.7809, 0.25, 0.3966], ["Ir", "2e", 0.0506, 0.25, 0.4513], ["Ir", "2e", 0.1642, 0.25, 0.771], ["Ir", "2e", 0.2287, 0.25, 0.1053], ["Ir", "2e", 0.4169, 0.25, 0.5011], ["Ir", "2e", 0.4895, 0.25, 0.9231], ["Ir", "2e", 0.5606, 0.25, 0.2276], ["Ir", "2e", 0.8415, 0.25, 0.64], ["Ir", "2e", 0.9242, 0.25, 0.9714], ["P", "2e", 0.0273, 0.25, 0.6255], ["P", "2e", 0.1073, 0.25, 0.9409], ["P", "2e", 0.2419, 0.25, 0.4177], ["P", "2e", 0.3467, 0.25, 0.7803], ["P", "2e", 0.4106, 0.25, 0.0917], ["P", "2e", 0.5541, 0.25, 0.4036], ["P", "2e", 0.8145, 0.25, 0.8126]], "relaxed_in": "r²SCAN", "starting_structure": "a guess, made by putting other elements into another crystal's structure, and relaxing or resizing it with learned potentials"}, "values": {"sites": {"Ir1": {"isomer_shift_mm_per_s": -0.77, "quadrupole_splitting_mm_per_s": 0.7, "Vzz_1e21_V_per_m2": 4.26, "asymmetry": 0.65, "Vzz_axis": "along a (towards a neighbouring P)"}, "Ir2": {"isomer_shift_mm_per_s": 0.59, "quadrupole_splitting_mm_per_s": 8.09, "Vzz_1e21_V_per_m2": 51.3, "asymmetry": 0.37, "Vzz_axis": "along b"}, "Ir3": {"isomer_shift_mm_per_s": -0.52, "quadrupole_splitting_mm_per_s": 3.26, "Vzz_1e21_V_per_m2": 19.4, "asymmetry": 0.76, "Vzz_axis": "towards a neighbouring P"}, "Ir4": {"isomer_shift_mm_per_s": -0.28, "quadrupole_splitting_mm_per_s": 1.94, "Vzz_1e21_V_per_m2": 12.6, "asymmetry": 0.03, "Vzz_axis": "towards a neighbouring P"}, "Ir5": {"isomer_shift_mm_per_s": -0.79, "quadrupole_splitting_mm_per_s": 1.36, "Vzz_1e21_V_per_m2": 8.44, "asymmetry": 0.51, "Vzz_axis": "towards a neighbouring P"}, "Ir6": {"isomer_shift_mm_per_s": 0.01, "quadrupole_splitting_mm_per_s": 1.96, "Vzz_1e21_V_per_m2": 12.5, "asymmetry": 0.3, "Vzz_axis": "towards a neighbouring P"}, "Ir7": {"isomer_shift_mm_per_s": -0.14, "quadrupole_splitting_mm_per_s": -1.24, "Vzz_1e21_V_per_m2": -7.34, "asymmetry": 0.78, "Vzz_axis": "along b"}, "Ir8": {"isomer_shift_mm_per_s": -0.6, "quadrupole_splitting_mm_per_s": -2.03, "Vzz_1e21_V_per_m2": -13.0, "asymmetry": 0.27, "Vzz_axis": "at 44° to its shortest bond (to P)"}}, "mean_isomer_shift_mm_per_s": -0.31}, "ground_state": {"method": "r²SCAN", "program": "dft", "energy_above_hull_meV_per_atom": 0, "magnetic_order": "none"}, "notes_on_the_results": {"notes": ["The parameters are for atoms at rest. Velocities are for the γ ray of 73 keV. The splitting has the sign of eQVzz, for the ground level's tabulated quadrupole moment Q of +751 mb (Stone, IAEA, INDC(NDS)-0833, 2021). A site's number counts its element's sites in the structure's order.", "By Löwdin's projections in the DFT code, Ir2's d orbitals hold 8.14 electrons, and dxy + dx²−y² − (dxz + dyz)/2 − dz² is −0.24, with z along the axis of Vzz; Ir3's d orbitals hold 8.06 electrons, and dxy + dx²−y² − (dxz + dyz)/2 − dz² is +0.17, with z along the axis of Vzz; Ir8's d orbitals hold 8.02 electrons, and dxy + dx²−y² − (dxz + dyz)/2 − dz² is −0.08, with z along the axis of Vzz. These counts move charge from anions to cations, so they compare only between sites with like neighbours, and to about 0.03 electron. A positive imbalance makes Vzz more positive, but uneven p orbitals, which aren't counted, often outweigh it.", "The isomer shift is against Ir metal, from the density at the nucleus by a straight line that is fitted to the measured shifts of 7 sites. So few sites make the known error itself unsure, and five of them are complex ions, which we calculated in salts of our own choice."]}, "run_times": {"this_property": ["r²SCAN single point with electric field gradients (38 atoms, 144 k-points): 56 s on 16 vCPUs (Intel Xeon).", "r²SCAN single point with electric field gradients on a coarser k-mesh as a check (38 atoms, 90 k-points): 4.1 min on 4 vCPUs (Intel Xeon).", "r²SCAN single point (38 atoms, 140 k-points): 2.7 min on 16 vCPUs (Intel Xeon).", "Together these used 75 vCPU-minutes."]}}